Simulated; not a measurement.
{"formula": "EuTe", "space_group": "Fm-3m", "property": "relaxed structure and ground state", "method": {"name": "r²SCAN", "program": "ABINIT 10.8.3", "in_general": "The crystal is relaxed with density functional theory in ABINIT, a plane-wave PAW code, using r²SCAN, a meta-GGA functional, with spin. DFT starts from a learned potential's guess (PET-MAD or PET-OMat) where that lies near the starting structure, and from the starting structure too where the guess goes far. A few collinear magnetic orders are tried wherever a moment survives, and the relaxation keeps the starting symmetry unless such an order lowers it. All this is at 0 K, for perfectly ordered crystals, without zero-point energy, spin–orbit coupling, a Hubbard U or long-range dispersion forces. ABINIT's PAW files are the JTH set, which was made with PBE.", "caveats": ["r²SCAN can make the volume of a compound of divalent Eu 5% too small. It also binds trivalent Eu too weakly, by about 0.6 eV for each Eu atom beyond its usual error, in our test against measurement.", "The ground state's runs didn't search the filling of the open d or f shell, so a state of lower energy, perhaps with a gap, may have been missed."]}, "notes": ["r²SCAN can make the volume of a compound of divalent Eu 5% too small. It also binds trivalent Eu too weakly, by about 0.6 eV for each Eu atom beyond its usual error, in our test against measurement."], "caution": "Some of these results are doubtful; see the notes after them.", "values": {"volume_Å3_per_atom": 34.71, "density_g_per_cm3": 6.69, "band_gap_eV": 0.0, "magnetic_order": "ferromagnetic", "net_spin_moment_μB_per_formula_unit": 7.0, "largest_atomic_spin_moment_μB": 6.86}, "structure": {"cell": {"a": 6.524}, "sites": [["Eu", "4a", 0, 0, 0], ["Te", "4b", 0.5, 0.5, 0.5]], "relaxed_in": "r²SCAN", "starting_structure": "a measured one from the Crystallography Open Database", "before_relaxation": {"space_group": "Fm-3m", "cell": {"a": 6.572}, "sites": [["Eu", "4a", 0, 0, 0], ["Te", "4b", 0.5, 0.5, 0.5]]}}, "measured": ["Measured at an unlisted temperature: a = 6.572 Å (Klemm and Senff, Zeitschrift für anorganische und allgemeine Chemie, 1939; COD 1010578). Cells that old were often given in kX units, and so may be 0.2% too short. The relaxed volume is 2.2% smaller."], "notes_on_the_results": {"notes": ["Relaxed EuTe: space group Fm-3m, 2 atoms in the primitive cell, 34.71 Å³ per atom, 6.69 g/cm³", "Neighbours: Eu has 6 Te at 3.26 Å [EuTe₆ octahedron]. Te has 6 Eu at 3.26 Å.", "Magnetism: ferromagnetic, with a net moment of 7.00 μB per formula unit (μ₀M = 1.175 T). The pairs that Te bridges at over 140° are Eu–Te–Eu at 6.52 Å (180°). The moments within atomic spheres, whose radii are about 0.4 of each atom's shortest bond and so grow with it, are Eu 6.86, Te −0.08 μB.", "This is the lowest state found from five collinear starts. On the structure relaxed from parallel spins, rougher runs with fewer k-points give the states these energies in meV per Eu, by the share of Eu–Eu pairs that are opposed: parallel, 0; 1/4 at 4.61 Å and half at 6.52 Å, +11.0; half at 4.61 Å and all at 6.52 Å, +19.1; 2/3 at 4.61 Å and none at 6.52 Å, +23. With each relaxed and with the full k-points, the best other state of short period lies 19.3 meV per Eu higher. An order that turns over less often, as with two layers up and two down, or unevenly, as with one spin in four, lies closer to parallel spins, at +11.1 meV per Eu with the full k-points, but isn't counted as the best other state. The list leaves out further states, from +25 up.", "Band gap (r²SCAN): none, as the valence and conduction bands overlap, by at least 0.21 eV. The density of states at the Fermi level, averaged over about 0.1 eV, is 0.34 per eV per atom. Its spin polarisation is 94%, in favour of the majority spin. It is on the verge of being a half-metal, and isn't counted as one: the minority spin has a gap of 1.92 eV, with the Fermi level within 0.05 eV of its upper edge. But r²SCAN puts europium's filled 4f states too high, which often closes a gap, and makes what is said of the two spins unreliable. The electrons here nearly fill whole bands, so the real crystal may well be a semiconductor."], "on_the_method": {"caveats": ["The density of states at the Fermi level, averaged over about 0.1 eV, is 0.34 per eV per atom. Its spin polarisation is 94%, in favour of the majority spin. It is on the verge of being a half-metal, and isn't counted as one: the minority spin has a gap of 1.92 eV, with the Fermi level within 0.05 eV of its upper edge. But r²SCAN puts europium's filled 4f states too high, which often closes a gap, and makes what is said of the two spins unreliable."]}}, "run_times": {"this_calculation": ["ABINIT, r²SCAN single point, 7 runs (spin-polarised): from 70 s (2 atoms, 4×4×4 k-mesh, light settings) to 2.5 h (8 atoms, 432 k-points) on 16 vCPUs (AMD EPYC), summing to 3.3 h.", "The learned potential PET-OMat, finite-difference Hessian to precondition DFT's relaxation, 3 runs: from 8 s (4 atoms) to 9 s (2 atoms) on 4 vCPUs (AMD EPYC), summing to 26 s.", "ABINIT, r²SCAN relaxation, 3 runs (spin-polarised, 3 steps): from 10 min (2 atoms, 9×9×9 k-mesh) to 2.4 h (4 atoms, 864 k-points) on 16 vCPUs (AMD EPYC), summing to 2.9 h.", "ABINIT, r²SCAN single point with band energies (2 atoms, 12×12×12 k-mesh, bands at 77 k-points, spin-polarised): 4.4 min on 16 vCPUs (Intel Xeon).", "Together these used 100 vCPU-hours."]}}